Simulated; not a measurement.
{"material": "NbSn₂ on AlGaN₂(0001)", "family": "contacts to nitride semiconductors", "design": {"semiconductor": "AlGaN2", "face": "(0001)", "contact": "NbSn2"}, "name": "NbSn₂ on AlGaN₂(0001)", "semiconductor": "AlGaN2", "semiconductor_face": "(0001)", "contact": "NbSn2", "contact_structure": "relaxed from COD 1528219", "contact_space_group": "Fddd", "spin": "none, so any magnetic order is left out", "terminating_element": null, "segregated_element": null, "method": "Periodic cells of alternating semiconductor and contact, each with two interfaces and its own orientation of the contact, which takes the strain. The learned potential PET-MAD chose each cell's endings and arrangement. Our DFT code then relaxed all but the semiconductor's middle in r²SCAN (PAW, 480 eV). A barrier joins r²SCAN's Fermi level to the bulk's HSE06 band edges through the electrostatic potential in that middle, with spin–orbit coupling in the valence edge. It is the named face's, and the interface energy is the mean of that face's and the opposite one's. The interface energy is against the bulk semiconductor and the strained contact, whose strain energy is the learned potential's, at the chemical potentials given, which are in the middle of any range that is left free, and against the pure element for any added atoms. That with no reservoir has each cell at the potentials that favour it least, of those that the two crystals allow with the difference between the two mixed elements held as given. A relaxation has settled once its forces are under 0.12 eV/Å and the next step promises under 0.03 eV, or once they are under 0.35 eV/Å and two steps have gained under 0.03 eV.", "check_against_measurements": {"summary": "This method failed its comparison with measurements on such contacts. Against published electron barriers of 13 contacts on GaN and AlN, it was 1.16 eV off (root mean square), though studies of n-type and p-type layers differ by more than that among themselves. Within one study, the difference between two contacts was 1.00 eV off, which is worse than the 0.42 eV of predicting none. AlGaN₂, BN, most compounds and interface energies are unchecked. That comparison came before the search was made to favour stoichiometric faces, and a rerun of most of its cases was still worse than predicting none. The calculated gaps of GaN and AlN are 3.15 and 5.61 eV, against a measured 3.43 (Liu et al., MRS Proceedings) and 6.02 (Physical Review B 82, 075208, 2010). So these values are this method's, and aren't known to be a real contact's.", "properties": {}}, "notes": ["with one cell, the barrier is that of the arrangement found, and another search could give a different one", "across this face the ordered alloy is a stack of pure planes, and each face is tried with only three of its four endings, so which parent compound's layer the contact meets, and a surplus of up to a plane, needn't be a preference", "on this polar face the barrier is rough, as the potential's slope in the semiconductor's middle is followed in a straight line to the face", "every interface is clean and at 0 K; the search lets the outer 3 to 4 Å of each crystal mix, which for a reactive metal can take up most or all of the contact, as that may be only 11 Å thick", "the search is short and can miss the lowest arrangement, and the barriers have no image lowering or band bending", "the k-mesh is shifted to leave out the zone's centre, so states at a band's very edge aren't sampled; a negative barrier means that the Fermi level lies in the band, and its size is rough", "VASP supplied the band edges' small steps from the k-mesh to the true extrema, and the spin–orbit shift", "the two mixed elements' chemical potentials differ as the energies of formation of AlN and GaN do, or as nearly as the contact allows", "in choosing the cells, any more or less N than a stoichiometric face has was priced at whichever end of the semiconductor's range of chemical potentials favours it least", "AlGaN₂ is an ordered crystal, which stands for the alloy with equal parts", "the search could add or remove outer atoms, so the element that meets the contact needn't be the one that usually ends this face"], "electron_barrier_eV": 0.47, "hole_barrier_eV": 3.71, "hse06_band_gap_eV": 4.18, "interface_energy_J_per_m2": 1.43, "interface_energy_with_no_reservoir_J_per_m2": 1.52, "values_are": "means over the cells", "cells_without_a_result": 0, "barrier_standard_error_eV": 0.27, "barrier_standard_error_is": "from the 0.27 eV by which such a contact's cells usually scatter", "chemical_potentials_against_the_elements_eV": {"Al": -2.6, "Ga": -0.65, "N": -0.65, "Nb": -0.3, "Sn": -0.15}, "cells": [{"contact_face": "(001)", "contact_strains_percent": [-4.4, -4.5], "area_angstrom2": 25.7, "formula": "Al12Ga15N27Nb6Sn14", "electron_barrier_eV": 0.47, "hole_barrier_eV": 3.71, "interface_energy_J_per_m2": 1.43, "rough_electron_barrier_at_the_opposite_face_eV": 2.92, "k_mesh": [6, 6, 1], "largest_force_eV_per_angstrom": 0.077, "relaxation_settled": true, "thickest_mixed_layer_angstrom": 0.0, "contact_atoms": 20, "contact_atoms_over_3.6_angstrom_from_the_semiconductors": 15, "structure_from_the_learned_potential": {"lattice_angstrom": [[0.0, 5.448, 0.0], [-4.718, -2.724, 0.0], [1.565, 1.83, 40.613]], "species": ["Nb", "Nb", "Sn", "Sn", "Sn", "N", "N", "N", "Ga", "Ga", "Ga", "N", "N", "N", "Al", "Al", "Al", "N", "N", "N", "Ga", "Ga", "Ga", "N", "N", "N", "Al", "Al", "Al", "N", "N", "N", "Ga", "Ga", "Ga", "N", "N", "N", "Al", "Al", "Al", "N", "N", "N", "Ga", "Ga", "Ga", "N", "N", "N", "Al", "Al", "Al", "N", "N", "N", "Ga", "Ga", "Ga", "Sn", "Sn", "Sn", "Nb", "Nb", "Sn", "Sn", "Sn", "Sn", "Nb", "Nb", "Sn", "Sn", "Sn", "Sn"], "cartesian_positions_angstrom": [[-0.792, 1.357, -14.95], [-3.149, 2.72, -14.919], [-3.152, -0.003, -14.332], [-0.069, 5.319, -12.575], [-1.506, 2.84, -12.574], [0.001, 0.006, -10.491], [-1.578, 2.716, -10.49], [-3.143, -0.003, -10.525], [-3.146, 1.753, -9.859], [-4.664, -0.879, -9.86], [-1.626, -0.879, -9.847], [-3.145, 1.823, -7.893], [-0.007, 1.811, -7.894], [-1.566, 4.535, -7.889], [-3.147, -0.001, -7.325], [-1.573, 2.722, -7.319], [0.001, -0.0, -7.319], [-3.147, 0.0, -5.428], [-0.001, 0.0, -5.426], [-1.574, 2.724, -5.426], [-4.719, -0.908, -4.762], [-1.574, 4.54, -4.763], [-3.146, 1.816, -4.762], [-4.718, -0.908, -2.798], [-1.573, 4.54, -2.798], [-3.145, 1.816, -2.798], [-3.145, 0.0, -2.226], [0.0, 0.0, -2.226], [-1.573, 2.724, -2.226], [-3.145, 0.0, -0.334], [0.0, 0.0, -0.334], [-1.573, 2.724, -0.334], [-4.718, -0.908, 0.334], [-1.573, 4.54, 0.334], [-3.145, 1.816, 0.334], [-4.718, -0.908, 2.3], [-1.573, 4.54, 2.3], [-3.145, 1.816, 2.3], [-3.145, 0.0, 2.872], [0.0, 0.0, 2.872], [-1.573, 2.724, 2.872], [-3.142, -0.002, 4.782], [-0.006, -0.001, 4.784], [-1.574, 2.729, 4.784], [-4.718, -0.906, 5.405], [-1.574, 4.541, 5.427], [-3.147, 1.816, 5.404], [-3.145, 1.816, 7.385], [-4.717, -0.907, 7.385], [-1.573, -0.908, 7.468], [-4.687, -2.706, 7.933], [-1.572, 2.689, 7.933], [-3.177, 0.019, 7.938], [-4.69, -2.709, 9.862], [-1.57, 2.692, 9.861], [-3.177, 0.02, 9.872], [-1.575, -0.907, 10.138], [-0.005, 1.808, 10.627], [-3.141, 1.828, 10.628], [-3.196, 1.758, 13.27], [-4.688, -0.824, 13.27], [-1.586, -0.896, 15.088], [-1.586, 1.826, 15.696], [-3.945, -2.261, 15.732], [-3.945, 0.464, 16.742], [-0.787, 0.478, 18.228], [-2.382, 3.179, 18.228], [-3.944, 0.467, 19.761], [-1.586, -0.895, 20.655], [-1.584, 1.828, 20.731], [-3.943, -2.259, 21.624], [-2.387, 0.453, 23.15], [-0.782, 3.202, 23.151], [-3.942, -2.26, 24.624]]}, "structure_relaxed_in_r2scan": {"lattice_angstrom": [[0.0, 5.448, 0.0], [-4.718, -2.724, 0.0], [1.555, 1.835, 40.557]], "species": ["Nb", "Nb", "Sn", "Sn", "Sn", "N", "N", "N", "Ga", "Ga", "Ga", "N", "N", "N", "Al", "Al", "Al", "N", "N", "N", "Ga", "Ga", "Ga", "N", "N", "N", "Al", "Al", "Al", "N", "N", "N", "Ga", "Ga", "Ga", "N", "N", "N", "Al", "Al", "Al", "N", "N", "N", "Ga", "Ga", "Ga", "N", "N", "N", "Al", "Al", "Al", "N", "N", "N", "Ga", "Ga", "Ga", "Sn", "Sn", "Sn", "Nb", "Nb", "Sn", "Sn", "Sn", "Sn", "Nb", "Nb", "Sn", "Sn", "Sn", "Sn"], "cartesian_positions_angstrom": [[-0.785, 1.361, -14.952], [-3.147, 2.72, -14.875], [-3.144, -0.003, -14.082], [-0.082, 5.297, -12.568], [-1.496, 2.874, -12.569], [0.006, 0.014, -10.461], [-1.582, 2.712, -10.462], [-3.142, -0.002, -10.506], [-3.146, 1.759, -9.853], [-4.669, -0.878, -9.853], [-1.618, -0.881, -9.844], [-3.146, 1.822, -7.872], [-0.006, 1.813, -7.872], [-1.568, 4.537, -7.871], [-3.147, 0.001, -7.324], [-1.573, 2.723, -7.317], [0.001, 0.001, -7.317], [-3.145, -0.0, -5.418], [-0.0, -0.0, -5.413], [-1.573, 2.724, -5.413], [-4.718, -0.908, -4.769], [-1.574, 4.54, -4.769], [-3.146, 1.815, -4.769], [-4.718, -0.908, -2.798], [-1.573, 4.54, -2.798], [-3.145, 1.816, -2.798], [-3.145, 0.0, -2.226], [0.0, 0.0, -2.226], [-1.573, 2.724, -2.226], [-3.145, 0.0, -0.334], [0.0, 0.0, -0.334], [-1.573, 2.724, -0.334], [-4.718, -0.908, 0.334], [-1.573, 4.54, 0.334], [-3.145, 1.816, 0.334], [-4.718, -0.908, 2.3], [-1.573, 4.54, 2.3], [-3.145, 1.816, 2.3], [-3.145, 0.0, 2.872], [0.0, 0.0, 2.872], [-1.573, 2.724, 2.872], [-3.141, -0.002, 4.774], [-0.002, -0.002, 4.776], [-1.571, 2.728, 4.776], [-4.715, -0.908, 5.417], [-1.573, 4.541, 5.434], [-3.143, 1.814, 5.417], [-3.141, 1.814, 7.382], [-4.713, -0.909, 7.382], [-1.573, -0.906, 7.426], [-4.692, -2.713, 7.953], [-1.568, 2.699, 7.952], [-3.167, 0.013, 7.967], [-4.689, -2.717, 9.855], [-1.562, 2.7, 9.853], [-3.169, 0.015, 9.882], [-1.568, -0.908, 10.238], [-0.008, 1.799, 10.653], [-3.131, 1.834, 10.652], [-3.221, 1.741, 13.274], [-4.689, -0.793, 13.276], [-1.6, -0.888, 14.977], [-1.598, 1.836, 15.662], [-3.958, -2.252, 15.733], [-3.957, 0.473, 16.71], [-0.792, 0.474, 18.192], [-2.397, 3.192, 18.191], [-3.952, 0.471, 19.743], [-1.593, -0.891, 20.616], [-1.593, 1.833, 20.716], [-3.952, -2.253, 21.594], [-2.385, 0.474, 23.141], [-0.798, 3.191, 23.142], [-3.951, -2.253, 24.658]]}}], "notes_on_the_results": {"notes": ["the search could add or remove atoms at the chemical potentials given, as if from a reservoir, and the interface energy includes what that gained; had the two crystals been their only source, with pure elements left over or the alloy's proportions shifted, the same cells would give 1.52 J/m², or less if those elements reacted in turn"]}, "run_times": ["structure search with the learned potential PET-MAD (74 atoms): 437 s on 16 vCPUs (AMD EPYC).", "r²SCAN relaxation in our DFT code (74 atoms): 133 s on 16 vCPUs (AMD EPYC).", "r²SCAN single point in our DFT code (74 atoms): 248 s on 16 vCPUs (AMD EPYC)."]}